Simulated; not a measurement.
{"formula": "HgBeSe2", "space_group": "Pna2_1", "property": "self-trapping of a carrier as a small polaron", "of": {"carrier": "electron"}, "method": {"name": "r²SCAN supercell at one k-point, searched from several distortions in PBEsol, with the carrier's self-interaction avoided by taking its energy from an orbital of the distorted, neutral cell and its forces from a run with a twentieth of it, and corrected for the cell's size", "program": "VASP 6.6.1, with our DFT code for the permittivities, and pydefect 0.10.1 for the correction", "known_error": "In 34 cases in oxides and halides, of which only three were free holes, it agreed with measurement on whether a carrier traps itself."}, "notes": ["A starting distortion around a single atom was calculated for Hg, and for no other element.", "The values leave out spin–orbit coupling.", "The remaining notes are on the crystal's structure and ground state.", "The gap in r²SCAN is typically 20 to 30% too narrow, by our tests.", "With spin–orbit coupling a gap in r²SCAN is usually too narrow, so it needn't be nearer the real one than the gap without."], "structure": {"cell": {"a": 6.797, "b": 8.027, "c": 6.567}, "sites": [["Hg", "4a", 0.0879, 0.1249, 0], ["Be", "4a", 0.0712, 0.6256, 0.0068], ["Se", "4a", 0.0536, 0.5962, 0.6653], ["Se", "4a", 0.1103, 0.1527, 0.5978]], "relaxed_in": "r²SCAN", "starting_structure": "a calculated one from the Alexandria database"}, "values": {"trapping_energy_eV": 0.0}, "ground_state": {"method": "r²SCAN", "program": "our DFT code", "energy_above_hull_meV_per_atom": 30, "magnetic_order": "none"}, "notes_on_the_results": {"notes": ["The supercell has 48 atoms, and its images lie 9.5 Å apart. In that cell, at one mean-value k-point, away from Γ, VASP relaxed two starting distortions with PBEsol, in which none bound the electron, and then the likeliest that hadn't stayed localised with r²SCAN. In r²SCAN, at that k-point, the undistorted cell's lowest empty orbital is 48% on Hg, 45% on Se and 8% on Be, counting only what lies within spheres about the atoms, which would miss much of it if it is s-like.", "No self-trapped electron was found. Held on a single Hg (one with 4 Se neighbours), it costs 0.64 eV more than a free electron at the conduction-band bottom, and is on the verge of spreading out. So the trapping energy is given as 0. A large polaron, wider than the cell, isn't ruled out."]}, "run_times": {"this_property": ["Our DFT code, r²SCAN single point (16 atoms, 36 k-points): 16 s on 4 vCPUs (AMD EPYC).", "Our DFT code, r²SCAN DFPT Γ-point phonons, permittivity and Born charges with their ground state (16 atoms, 72 k-points, further k-points of its own for the field's response): 3.0 min on 16 vCPUs (AMD EPYC).", "pydefect, finite-size charge corrections, 2 runs: 2 to 4 s each on 4 vCPUs (AMD EPYC)."]}}